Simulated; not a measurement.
{"formula": "Ag4Ni2F9", "space_group": "C2/c", "property": "Bader charges", "method": {"name": "r²SCAN+U (U = 2.4 eV on Ni), with Bader's analysis of the density", "program": "our DFT code", "known_error": "In our tests on over 100 crystals, our DFT code's and VASP's mean charges of an element differed by 0.01 e in the median, and by about 0.3 e at most, in perchlorates, where our DFT code's match a calculation with all the electrons."}, "notes": ["A Bader charge is not an oxidation state: in a salt it's usually smaller, and in an alloy it also counts how the atoms share the space.", "Our own script averages the atoms' charges, and gives any maximum of the density on a bond between two like atoms of a non-metal or metalloid to those atoms.", "Electrons between the atoms, as in an electride, count as an atom's unless the density has a maximum there.", "The remaining notes are on the crystal's structure and ground state.", "r²SCAN+U can choose the wrong magnetic order, or give one to a crystal that really has none."], "caution": "The crystal's structure or ground state is in some doubt; see the notes after the results.", "values": {"mean_charges_e": {"Ag": 0.91, "Ni": 1.49, "F": -0.74}, "mean_basin_volumes_Å3": {"Ag": 18.2, "Ni": 9.0, "F": 13.3}}, "structure": {"cell": {"a": 9.985, "b": 5.706, "c": 14.872, "beta": 96.17}, "sites": [["Ag", "8f", 0.1632, 0.0182, 0.1862], ["Ag", "8f", 0.1787, 0.0312, 0.4823], ["Ni", "8f", 0.0052, 0.4898, 0.845], ["F", "4e", 0, 0.7693, 0.25], ["F", "8f", 0.0019, 0.2019, 0.4078], ["F", "8f", 0.1317, 0.3737, 0.2564], ["F", "8f", 0.1394, 0.3306, 0.5999], ["F", "8f", 0.1599, 0.3555, 0.9222]], "relaxed_in": "r²SCAN+U (U = 2.4 eV on Ni)", "starting_structure": "a calculated one from the Alexandria database"}, "ground_state": {"method": "r²SCAN+U", "program": "our DFT code", "energy_above_hull_meV_per_atom": 64, "magnetic_order": "ferromagnetic", "kind_of_order_is_decided_in_this_method": false}, "notes_on_the_results": {"notes": ["The remaining notes are on the crystal's structure and ground state.", "The magnetic order is undecided, since the lowest states are too close to rank with confidence.", "The ground state's Fermi level lies about 0.1 eV below a gap of about 1.8 eV, with 2 holes between them for every 30 atoms.", "The crystal comes out as a metal with its U, which suits insulators: a U favours moments, and an order of charges or orbitals that would open a gap can be missed."]}, "run_times": {"this_property": ["Our DFT code, r²SCAN+U single point with Bader charges (30 atoms, 225 k-points, spin-polarised): 6.3 min on 16 vCPUs (Intel Xeon)."]}}